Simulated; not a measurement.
{"property": "adsorption energy", "adsorbate": "Si2Cl6", "adsorbate_name": "hexachlorodisilane", "adsorbate_formula": "Cl6Si2", "surface": "bare bixbyite In₂O₃(111)", "series": ["Adsorption of Si2Cl6 on bare oxides, changing the oxide", "Adsorption of Si2Cl6 on bixbyite In₂O₃(111), changing how the surface is ended"], "definition": "The energy of the slab with one adsorbate, less those of the relaxed clean slab and the free adsorbate, so that a negative one means binding. It has no zero-point, thermal or spin–orbit term.", "method": "Plane-wave PAW DFT, with a dipole correction and Gaussian smearing of 0.01 eV, extrapolated to none. r²SCAN+rVV10 relaxed the slabs at a cutoff of 570 eV with the Γ point. rev-vdW-DF2, RPBE-D3, HSE06-D3 and ωB97M-V are self-consistent single points on those structures, at 510 eV (570 for ωB97M-V). D3 is the dftd3 library's, with zero damping for RPBE and Becke–Johnson damping for HSE06. The free adsorbate is in a box, at Γ. The DFT code's cutoffs are the middle of a smooth edge, and its single points have its search for lower electronic states. The slab's runs have no spin, and that with the adsorbate was tested for a magnetic state.", "slab": "The slab was cut from the bulk crystal, with 3 trilayers, of which the lowest is held. Its back is bare and relaxed. Its cell has 72 O and 48 In, and one adsorbate on one side, which is 0.56 per nm².", "search": "The learned potential PET-MAD with D3 and another learned potential proposed poses from 240 starts and 48 further moves. DFT took a few steps in 10 trials, and went on to relax 4. The search was for the whole molecule, and didn't look for its reactions, whose products may lie much lower. Starts were put in contact, so a barrier may lie between the gas and a structure here.", "known_errors": "Against 25 measured energies of small molecules on bare MgO, TiO₂ and ZnO, r²SCAN+rVV10 passed our check. It missed them by 0.12 eV on average (20% of their mean), always binding too strongly, and changes between like cases by 0.08 eV (23%). The other methods' errors in the energies were 9% in rev-vdW-DF2, 17% in RPBE-D3, 24% in HSE06-D3 and 19% in ωB97M-V. None of those adsorbates had Cl or Si, so this case counts as unchecked. In 76 adsorptions of molecules on silicon and, less often, its oxide and nitride, mostly weak ones, the mean differences from our values corrected to CCSD(T) were 8% (0.05 eV) for r²SCAN+rVV10, 10% for rev-vdW-DF2, 12% for ωB97M-V, 15% for RPBE-D3 and 17% for HSE06-D3. In 70 random cases, two searches that were at least as thorough as this one differed by over 0.05 eV in five (by up to 1.2 eV, or about 50%), and in a sixth only one of them found a minimum with the molecule whole. So a lower structure is missed in a few per cent or more. In 25 cases, 1.3 to 2 times the area moved the energy by 0.02 eV on average (1%), and 0.19 at most. In 27 cases on nine crystalline faces, a slab half as thick again moved it by 0.01 eV on average (1%) and 0.08 at most, but on rutile TiO₂(110) the thickness moved it by up to 0.3 eV (12%).", "doubts": ["Some of these results are doubtful; see the notes after them."], "adsorption_energy_eV": {"r²SCAN+rVV10": -1.04, "rev-vdW-DF2": -0.77, "RPBE-D3": -0.77, "HSE06-D3": -1.19, "ωB97M-V": -1.12}, "agreement": "The 5 functionals agree on the sign. They span 0.42 eV, or 40% of r²SCAN+rVV10's value.", "lower_product_from_another_start": {"about": "So in r²SCAN+rVV10 the whole adsorbate is at best metastable. The barrier to this wasn't calculated and may be high, and other products may lie lower.", "mesh": "This state may have a partly filled band, so it and the clean slab also had single points with a Γ-centred 3×3 mesh. Those raise its energy in r²SCAN+rVV10 by 0.83 eV (14% of the first value), and give the values here. A rise from filling a band belongs to this coverage, and would be smaller for a more dilute adsorbate.", "binding": "It is split into Cl3OSi (with O from the slab, with no bond to the surface), Cl (bonded to the surface's In) and Cl2Si (bonded to the surface's O). Within the adsorbate 1 Si–Si and 1 Si–Cl bonds opened. Within the slab 3 In–O bonds opened.", "energy_from_the_same_zero_eV": {"r²SCAN+rVV10": -5.03, "rev-vdW-DF2": -4.87, "RPBE-D3": -4.4, "HSE06-D3": null, "ωB97M-V": null}, "why_null": {"HSE06-D3": "It was run only on the first mesh, which is too coarse for this state.", "ωB97M-V": "This state may have a partly filled band, which a hybrid with full exchange at long range doesn't suit."}, "the_same_on_the_first_mesh_which_is_too_coarse_eV": {"r²SCAN+rVV10": -5.87, "rev-vdW-DF2": -5.72, "RPBE-D3": -5.24, "HSE06-D3": -5.9, "ωB97M-V": null}}, "log10_of_the_desorption_rate_per_s": {"about": "Only an estimate, which takes the binding energy for the barrier. Its prefactor of 1e16 per second is assumed, and could be off by two or three powers of ten. Each 0.1 eV of error in the energy is about another, and r²SCAN+rVV10 mostly binds too strongly, so the true rate is probably higher, and may lie outside the range. A reaction may come first.", "150 °C": {"r²SCAN+rVV10": 4, "range_over_the_functionals": [2, 7]}, "300 °C": {"r²SCAN+rVV10": 7, "range_over_the_functionals": [6, 9]}}, "in_r²SCAN+rVV10": {"geometry": {"about": "A bond here is a distance within 0.4 Å of the sum of two covalent radii, or 0.3 Å with H, and a partial one within about 0.7 Å.", "binding": "Its Cl is near enough to the surface's In for a long or partial bond.", "bonds_to_the_surface": {"adsorbate Cl (which had bonds to 1 Si) to surface In (which had bonds to 5 O)": {"ang": [2.97], "bond_index_ICOBI": [0.17]}}, "height_of_its_lowest_Cl_over_the_outermost_O_ang": 1.37, "its_most_changed_bonds_free_and_adsorbed_ang": {"Si–Si": [[2.327, 2.362]], "Si–Cl": [[2.033, 2.067], [2.034, 2.005], [2.034, 2.058], [2.034, 2.057]]}, "largest_move_in_the_slab_but_for_H_ang": {"O": 0.08}, "shortest_distance_to_its_periodic_images_ang": 9.49}, "parts_of_the_energy_eV": {"straining_the_slab": 0.03, "straining_the_adsorbate": 0.15, "joining_the_two_in_those_shapes": -1.22}, "rVV10's_term_within_the_whole_eV": -0.61, "bader_charges_e": {"net_on_the_adsorbate's_atoms": 0.02, "at_its_closest_bonds_before_and_after": {"adsorbate Cl (which had bonds to 1 Si)": [-0.76, -0.75], "surface In (which had bonds to 5 O)": [1.9, 1.91]}}, "dipole_of_the_free_adsorbate_debye": 0.0, "shift_of_the_vacuum_level_on_adsorption_eV": -0.41, "other_relaxed_structures_on_the_first_mesh": [{"binding": "Its Cl is near enough to the surface's In for a long or partial bond.", "closest_bonds": ["adsorbate Cl (which had bonds to 1 Si) to surface In (which had bonds to 5 O), 2.95 Å"], "energy_from_the_same_zero_eV": -0.99}], "structure": {"about": "In Å, from the slab's nearest atom, with z along the outward normal.", "cell_ang": [[14.324, 0.0, 0.0], [-7.162, 12.405, 0.0], [0.0, 0.0, 29.0]], "adsorbate": ["Si 2.83 -1.02 3.77", "Cl -0.12 1.03 2.78", "Si 1.75 1.07 3.64", "Cl 1.48 1.81 5.51", "Cl 2.93 2.40 2.61", "Cl 1.61 -2.58 3.49", "Cl 4.45 -0.98 2.48", "Cl 3.65 -1.11 5.63"], "nearest_atoms_of_the_slab": ["In 0.00 0.00 0.00", "In 3.29 -0.03 -0.24", "O 1.68 -1.07 0.64", "In 1.84 3.58 -0.23", "O 1.69 1.50 -0.34", "O 0.18 -3.81 0.74", "O 5.16 0.89 -0.31", "O -1.75 -1.11 0.63", "O 3.94 -2.04 -0.76", "In 5.40 -3.34 0.14", "O 3.66 -4.07 1.11", "O 3.96 4.19 -0.26", "In 2.08 -3.10 0.00", "O -1.53 1.41 -0.50", "O 1.72 5.51 0.60"]}}, "orbital_levels_from_the_vacuum_eV": {"about": "A thin slab's edges differ from a thick crystal's, and may be those of either face. An empty level within 1.2 eV of the vacuum is left out.", "r²SCAN+rVV10": {"clean_slab_over_the_whole_zone": {"highest_filled": -6.5, "lowest_empty": -5.09}, "free_adsorbate": {"highest_filled": -7.79, "lowest_empty": -1.72}, "with_the_adsorbate_on_the_mesh": {"highest_filled": -6.1, "lowest_empty": -4.64, "shares_of_those_on_the_adsorbate": [0.0, 0.02]}}, "HSE06": {"clean_slab_over_the_whole_zone": {"highest_filled": -7.18, "lowest_empty": -4.79}, "free_adsorbate": {"highest_filled": -8.34, "lowest_empty": -1.53}, "with_the_adsorbate_on_the_mesh": {"highest_filled": -6.81, "lowest_empty": -4.38, "shares_of_those_on_the_adsorbate": [0.0, 0.02]}}}, "notes_on_the_results": {"doubts": ["In the product from another start the highest filled level lies on the slab, and in HSE06 is 1.9 eV above that of the clean one, when both are counted from the vacuum on the slab's far side. That is close to the clean one's gap on the relaxations' mesh (2.4 eV), given that a transfer of charge also shifts the bands. So electrons have probably gone into the slab's conduction band. That energy may then depend more than usual on the coverage and the functional, and a self-trapped state, which could be lower, wasn't searched for."]}, "runs_below": "They are those on the slab with its adsorbate, and any that ran out of memory. The references' had like inputs, and are left out with their warnings. The first steps were stopped after six on purpose, which the DFT code can call a failure.", "run_times": ["relaxations with a learned potential, and not DFT (128 atoms): 37 s on one shared H100.", "search for poses with the learned potential PET-MAD-S 1.6.0 and D3 (128 atoms): 1,260 s on 16 vCPUs (AMD EPYC).", "r²SCAN+rVV10 first steps from several poses in the DFT code, 3 runs (128 atoms): 250 to 1,215 s each on 8 vCPUs (AMD EPYC, Intel Xeon).", "r²SCAN+rVV10 relaxation, 3 runs (128 atoms): 51 to 208 s each on 8 vCPUs (AMD EPYC).", "r²SCAN+rVV10 single point, 4 runs (128 atoms): 104 to 335 s each on 16 vCPUs (AMD EPYC, Intel Xeon).", "rev-vdW-DF2 and RPBE single points, 2 runs (128 atoms): 68 to 77 s each on 8 vCPUs (AMD EPYC).", "HSE06 single point, 2 runs (128 atoms): 465 to 674 s each on 8 vCPUs (AMD EPYC).", "run in the DFT code that needed more memory, 2 runs: 815 to 1,011 s each on 8 vCPUs (AMD EPYC).", "ωB97M-V single point, 2 runs (128 atoms): 1,199 to 1,317 s each on 16 vCPUs (AMD EPYC).", "rev-vdW-DF2 single point (128 atoms): 85 s on 16 vCPUs (AMD EPYC).", "RPBE single point (128 atoms): 81 s on 16 vCPUs (AMD EPYC)."]}